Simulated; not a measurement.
{"molecule": "BCl2Br", "what": "The cross section and rate for the ionisation of bromodichloroborane by electrons, with its polarisability, in the gas", "formula": "BBrCl2", "about": "Each species is calculated as one molecule in vacuum, in its lowest form found. Molecules are chosen to fill series, and some have never been made.", "series": ["The ions of MCl2Br, in the gas", "The ions of BBrX2, in the gas", "The ions of BCl2X, in the gas", "The ions of BClₙBr, in the gas", "The ions of BCl₃₋ₙBrₙ, in the gas"], "method": {"structure": "The lowest form found of the neutral, a singlet, from starts that the learned potential OrbMol-v2 proposed. It was relaxed in ωB97X-D3(BJ), in PySCF.", "cross_section": "The binary-encounter-Bethe (BEB) model of Kim and Rudd (Phys. Rev. A 50, 3954), a formula with no fitted constant, on the binding and kinetic energies of Hartree–Fock orbitals from PySCF 2.15.1. Those are in def2-TZVP. The level with the largest share (94%) of the orbital that ωB97X-D3(BJ)'s ion lacks is moved to ωB97M-V's vertical ionisation energy, as is any that lies above that, and the others keep Hartree–Fock's energies, which are often too deep. The rates depend strongly on those levels, so they're rougher than the peak. It's the total over all the ions that a collision gives, but leaves out excitation followed by autoionisation. Orbitals of like energies are listed together. Atoms beyond Ne have that basis uncontracted, and SBKJC core potentials, after Huo and Kim (Chem. Phys. Lett. 319, 576). Ionisation from those cores is left out.", "on_G₀W₀'s_levels": "The same sum, on ωB97X-D3(BJ)'s orbitals in that basis, with their binding energies from PySCF's G₀W₀ (density-fitted, by analytic continuation), and with no level moved. Each estimates a band of the photoelectron spectrum, without spin–orbit coupling, though beyond about 20 eV a real band often breaks up into satellites. Levels that DFT puts deeper than 40 eV only keep DFT's energies, and are marked so. A level's make-up is Löwdin's, in the free atoms' orbitals.", "dipole_and_polarisability": "ωB97M-V without its VV10 term, in PySCF, with all electrons in x2c-TZVPPall and diffuse functions. The polarisability is the electronic part alone, from the dipole in small static fields."}, "checks_against_measurements": ["On 13 measured peak cross sections of main-group molecules (etchants, CO2 and halides of Si, Ga, Ge and Sn), BEB on Hartree–Fock's levels is off by a mean of 1.54 Å² (20.6%), and it misses the limits that were set beforehand (20% in values, 50% in their differences, and 85% of those with the right sign). Its mean signed error is -9.8%, and its largest is 3.71 Å². Its differences between related molecules are 38% off, and 10 of the 11 that are clearly not zero have the right sign. On those 13, BEB on G₀W₀'s levels is off by 22.7%, and misses the limits too. On 7 more (alcohols, oxides of nitrogen and C2H2), which are too few to judge, the two are off by 12.5% and 20.6%, or 16.1% and 19.5% with a rough value for SiMe4.", "The rates, and the cross sections away from the peak, aren't checked.", "On 240 measured photoelectron bands up to 20 eV, of 50 small closed-shell molecules with no metal (matched in order), G₀W₀ is off by a mean of 0.24 eV (1.6%) and at most 1.0 eV, which passes the limit of 3% that was set beforehand. On 58 measured first bands of closed shells, many with heavy atoms, G₀W₀ is off by a mean of 0.15 eV (1.3%) and at most 0.5 eV, which passes the limit of 3% that was set beforehand. Radicals' aren't checked.", "On 16 measured polarisabilities (of hydrides, halides, three metallocenes and OsO4), ωB97M-V is off by a mean of 0.31 Å³ (3.6%), which passes the limit of 6% that was set beforehand, as do its trends. Its mean signed error is -2.2%, and its largest is 0.93 Å³. Its differences between related molecules are 11% off, and 23 of the 23 that are clearly not zero have the right sign."], "vertical_ionisation_energy_eV": {"ωB97M-V": 11.03, "PBE0-D3(BJ)": 10.79, "r²SCAN-D4": 10.6, "B2GP-PLYP-D3(BJ)": 11.06, "CCSD(T)": 11.13}, "Hartree–Fock_orbitals_[binding_eV,kinetic_eV,electrons]": [[11.6, 20.9, 2, "moved to the ionisation energy"], [12.0, 18.9, 2], [13.1, 24.0, 6], [14.8, 20.0, 2], [16.0, 21.0, 2], [16.5, 24.4, 2], [19.0, 26.4, 2], [29.0, 14.2, 2], [30.5, 15.7, 2], [31.8, 15.8, 2], [211.4, 296.9, 2]], "BEB_cross_section_Å²": {"12 eV": 0.127, "15 eV": 1.32, "20 eV": 4.07, "30 eV": 7.8, "50 eV": 10.7, "70 eV": 11.2, "100 eV": 10.7, "200 eV": 8.25, "500 eV": 4.71, "1000 eV": 2.82}, "its_peak": {"eV": 70, "Å²": 11.2}, "BEB_rate_coefficient_for_Maxwellian_electrons_m³_per_s": {"kT = 2 eV": {"value": 1.8e-16, "with_the_methods'_highest_and_lowest_ionisation_energies": [1.7e-16, 2e-16]}, "kT = 3 eV": {"value": 1.8e-15, "with_the_methods'_highest_and_lowest_ionisation_energies": [1.8e-15, 2e-15]}, "kT = 5 eV": {"value": 1.4e-14, "with_the_methods'_highest_and_lowest_ionisation_energies": [1.4e-14, 1.4e-14]}, "kT = 10 eV": {"value": 7.7e-14, "with_the_methods'_highest_and_lowest_ionisation_energies": [7.6e-14, 7.8e-14]}}, "on_G₀W₀'s_levels": {"G₀W₀_levels_[binding_eV,kinetic_eV,electrons,make-up]": [[11.2, 21.7, 2, "72% Br 4p, 27% Cl 3p"], [11.6, 19.4, 2, "81% Br 4p"], [12.4, 24.1, 6, "85% Cl 3p"], [14.1, 19.9, 2, "64% Cl 3p, 25% B 2p"], [15.1, 21.3, 2, "38% Cl 3p, 36% Br 4p"], [15.5, 24.5, 2, "72% Cl 3p"], [17.6, 26.9, 2, "51% Cl 3p"], [24.8, 14.5, 2, "70% Br 4s"], [25.9, 15.9, 2, "78% Cl 3s, 21% B 2p"], [27.0, 16.1, 2, "65% Cl 3s, 21% B 2s"], [190.5, 296.5, 2, "100% B 1s", "DFT's"]], "BEB_cross_section_Å²": {"12 eV": 0.155, "15 eV": 1.66, "20 eV": 4.76, "30 eV": 8.83, "50 eV": 11.9, "70 eV": 12.3, "100 eV": 11.7, "200 eV": 8.94, "500 eV": 5.07, "1000 eV": 3.03}, "its_peak": {"eV": 67, "Å²": 12.3}, "BEB_rate_coefficient_for_Maxwellian_electrons_m³_per_s": {"kT = 2 eV": 2.2e-16, "kT = 3 eV": 2.2e-15, "kT = 5 eV": 1.6e-14, "kT = 10 eV": 8.7e-14}, "agreement": "Its first level, at 11.15 eV, is 1% above ωB97M-V's vertical ionisation energy without its spin–orbit shift. Its peak is 10% above that on Hartree–Fock's levels, and its rate at kT = 3 eV is 21% above theirs."}, "in_ωB97M-V": {"dipole_moment_D": 0.02, "mean_polarisability_Å³": 9.39}, "atoms_in_ωB97X-D3(BJ)_Å": "B 0.000 0.000 0.000; Cl 0.500 -1.165 -1.186; Cl 0.046 1.695 -0.368; Br -0.595 -0.580 1.707", "run_times": ["ωB97X-D3(BJ) relaxations of a neutral species, with its vibrations, and its single points in four functionals and with spin–orbit coupling, and its ions at that structure, its Hartree–Fock orbitals and its dipole in small fields, in PySCF (4 atoms): 209 s on 4 vCPUs (AMD EPYC).", "ωB97X-D3(BJ) single points of a neutral and its cation, with the neutral's Hartree–Fock orbitals and G0W0 levels, in PySCF (4 atoms): 34 s on 4 vCPUs (AMD EPYC)."]}